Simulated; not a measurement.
{"material": "amorphous In₅₁Zn₃₉W₁₀ oxide", "family": "amorphous oxide semiconductors", "design": {"base": "In", "second": "Zn", "second_percent": 39, "third": "W", "third_percent": 10, "fourth": null, "fourth_percent": 0}, "nominal_atomic_percent": {"In": 20.77, "O": 59.27, "W": 4.07, "Zn": 15.89}, "method": "One cell of this glass, which learned potentials quenched from the melt and DFT then relaxed. One cell's values scatter about the glass's. Springs kept the hot anions from pairing. So fast a quench leaves more disorder than a real glass has, and the composition may really crystallise or unmix. VASP then calculated the cells in r²SCAN+rVV10 at one k-point, without spin. A cell counts as relaxed if no force is over 0.15 eV/Å. A learned potential proposes how the ions follow a strain or a field, and directions in which it slides are pinned. That can leave one cell's modulus a fifth too high. The moduli are Voigt's averages, an upper bound. Neighbours are counted within 1.32 times the cation's usual distance to its three nearest anions, and their means are over the cations. The mean bond length averages each kind of bond's median. The formation energy is from the elements' crystals and molecules, whose runs had their own cutoff and k-meshes, with no correction. The electrons' responses are plain r²SCAN's. ε∞ is from our DFT code, by perturbation theory on a 3×3×3 mesh, with the cells as VASP had relaxed them. The ions' part of κ is VASP's, with Born charges from a finite field at one k-point. The spectrum is VASP's, of independent electrons on a 3×3×3 mesh, with the empty bands raised by HSE06's shift. Tauc's line is fitted where α is 30,000 to 200,000 per cm, and no gap is given where it ends well below the cells' lowest transitions. The index is at 633 nm, from our DFT code's ε∞, with that spectrum's dispersion.", "check_against_measurements": {"summary": "Against measurements on dense films and bulk glasses of oxides and oxynitrides, this method's mean error, and its root-mean-square error in a change, were: density 1% low and 5% (45 cases); Young's modulus 18% low and 21% (29 cases); index 1% high and 3% (34 cases); dielectric constant κ 3% low and 37% (76 cases); Tauc gap 13% low and 23% (31 cases, and 1 with no value). Over amorphous materials of all sorts, they were 1% high and 2% for 50 bond lengths, and 1% high and 13% for 53 coordination numbers. No formation energy or thermal conductivity was compared. Those cases had ε∞ from VASP's finite field at one k-point, so the index and κ with our DFT code's ε∞ haven't been compared with measurements.", "properties": {"density": {"bar": "met", "least_change_taken_as_resolved": "12%"}, "Young's modulus": {"bar": "missed, with an error in a change of 21% (23% among films), against a bar of 11% and 64% for predicting no change", "least_change_taken_as_resolved": "26%"}, "refractive index": {"bar": "missed, with an error in a change of 4.1% among films, against a bar of 3.5% and 19% for predicting no change", "least_change_taken_as_resolved": "7%"}, "dielectric constant κ": {"bar": "missed, with an error in a change of 37% (45% among films), against a bar of 15% and 90% for predicting no change", "least_change_taken_as_resolved": "57%"}, "mean bond length": {"bar": "missed, with an error in a change of 2.7% among films, against a bar of 2% and 22% for predicting no change", "least_change_taken_as_resolved": "4%"}, "mean coordination number": {"bar": "missed, with an error in a change of 13% (15% among films), against a bar of 10% and 69% for predicting no change", "least_change_taken_as_resolved": "17%"}}}, "atoms_in_the_cell": {"In": 20, "O": 58, "W": 4, "Zn": 16}, "density_g_per_cm3": 6.649, "youngs_modulus_gpa": 98.718, "mean_coordination": 5.15, "mean_bond_length_angstrom": 2.068, "formation_energy_ev_per_atom": -1.796, "static_dielectric_constant": 16.381, "refractive_index": 2.156, "tauc_gap_ev": 2.736, "bulk_modulus_gpa": 101.329, "shear_modulus_gpa": 36.9, "electronic_dielectric_constant": 4.399, "hse06_gap_between_levels_at_gamma_ev": 2.608, "failures": [], "structure_from_the_learned_potential": {"cubic_cell_side_angstrom": 10.828, "positions_angstrom": {"In": [[4.209, 5.472, 7.555], [7.064, 5.644, 9.408], [10.431, 1.949, 1.017], [0.394, 8.083, 0.59], [3.735, 6.422, 4.538], [6.659, 3.105, 6.696], [8.912, 7.64, 3.868], [8.122, 10.711, 6.148], [9.492, 5.635, 0.878], [8.273, 8.585, 9.222], [3.413, 3.433, 5.076], [8.409, 9.751, 1.265], [4.776, 3.371, 10.088], [5.667, 0.462, 0.428], [0.797, 4.394, 6.648], [6.561, 4.905, 3.794], [4.433, 0.562, 4.794], [3.29, 9.252, 2.356], [2.614, 0.002, 10.221], [1.626, 4.721, 10.47]], "O": [[1.928, 8.326, 6.247], [5.151, 6.188, 2.853], [7.822, 5.222, 2.153], [3.852, 0.163, 1.267], [4.784, 2.234, 6.237], [8.642, 2.376, 2.134], [6.939, 0.262, 2.214], [3.662, 10.653, 6.637], [0.522, 3.847, 8.707], [10.246, 9.112, 4.399], [8.946, 0.804, 4.382], [0.46, 8.835, 8.58], [7.644, 3.22, 4.719], [7.461, 8.347, 2.485], [3.321, 1.85, 3.713], [6.877, 1.11, 7.562], [7.882, 7.128, 10.776], [6.062, 2.805, 2.784], [3.666, 9.147, 9.092], [4.994, 6.785, 9.225], [0.321, 0.415, 5.62], [7.175, 10.162, 10.343], [10.732, 6.38, 7.131], [4.263, 1.235, 9.548], [7.571, 7.107, 7.985], [6.565, 2.209, 10.59], [1.428, 0.668, 8.592], [2.615, 5.423, 6.203], [4.782, 7.291, 6.36], [1.606, 10.276, 3.376], [1.495, 1.338, 0.556], [7.899, 6.156, 4.974], [10.001, 10.796, 2.114], [9.813, 9.374, 10.568], [5.793, 4.96, 0.279], [0.467, 1.979, 3.268], [4.905, 8.273, 0.749], [3.152, 4.094, 8.948], [9.562, 1.578, 9.896], [7.485, 8.904, 5.298], [3.002, 6.315, 0.376], [1.981, 2.629, 6.472], [2.493, 7.589, 3.358], [0.216, 6.328, 10.363], [5.129, 4.775, 5.358], [8.587, 3.782, 7.248], [10.726, 4.607, 4.804], [8.91, 10.194, 7.989], [4.586, 9.504, 3.942], [3.255, 3.545, 0.808], [0.222, 4.06, 1.279], [2.73, 4.684, 3.476], [2.469, 6.817, 8.677], [2.261, 8.908, 0.427], [8.535, 4.369, 10.287], [6.534, 0.679, 4.714], [10.184, 7.205, 2.177], [5.827, 4.295, 8.263]], "W": [[3.849, 7.667, 10.274], [1.151, 7.522, 7.671], [7.439, 1.779, 3.372], [0.04, 0.32, 3.832]], "Zn": [[7.265, 3.684, 0.906], [2.016, 2.542, 8.505], [9.477, 3.371, 8.923], [6.445, 9.451, 3.711], [0.84, 4.143, 3.188], [8.993, 4.586, 5.542], [6.814, 7.333, 6.257], [6.55, 6.782, 1.439], [4.871, 0.969, 7.756], [3.917, 5.055, 1.82], [2.824, 1.919, 1.875], [1.858, 0.612, 6.663], [7.773, 1.017, 9.299], [3.902, 8.822, 7.05], [1.134, 8.39, 4.336], [10.463, 10.796, 9.045]]}}, "structure_relaxed_by_dft": {"cubic_cell_side_angstrom": 10.773, "positions_angstrom": {"In": [[4.212, 5.434, 7.479], [7.017, 5.635, 9.385], [10.367, 1.953, 1.022], [0.416, 8.037, 0.628], [3.688, 6.423, 4.5], [6.654, 3.048, 6.674], [8.876, 7.557, 3.878], [8.166, 10.646, 6.107], [9.444, 5.613, 0.87], [8.289, 8.534, 9.173], [3.368, 3.432, 5.052], [8.365, 9.686, 1.266], [4.766, 3.336, 10.021], [5.632, 0.418, 0.391], [0.741, 4.389, 6.609], [6.491, 4.871, 3.774], [4.38, 0.552, 4.757], [3.274, 9.211, 2.346], [2.589, 10.773, 10.162], [1.632, 4.712, 10.401]], "O": [[1.906, 8.289, 6.224], [5.125, 6.203, 2.853], [7.791, 5.194, 2.157], [3.836, 0.168, 1.277], [4.751, 2.234, 6.2], [8.578, 2.368, 2.102], [6.892, 0.252, 2.175], [3.599, 10.611, 6.587], [0.542, 3.841, 8.678], [10.163, 9.075, 4.393], [8.87, 0.832, 4.328], [0.468, 8.808, 8.563], [7.563, 3.189, 4.698], [7.44, 8.3, 2.505], [3.307, 1.864, 3.684], [6.847, 1.059, 7.501], [7.871, 7.109, 10.746], [5.998, 2.816, 2.764], [3.653, 9.111, 9.033], [4.996, 6.744, 9.16], [0.172, 0.42, 5.657], [7.147, 10.084, 10.27], [10.632, 6.362, 7.119], [4.235, 1.219, 9.491], [7.572, 7.058, 7.956], [6.534, 2.182, 10.533], [1.431, 0.684, 8.537], [2.556, 5.434, 6.179], [4.757, 7.264, 6.314], [1.647, 10.257, 3.461], [1.464, 1.286, 0.581], [7.832, 6.096, 4.961], [9.972, 10.723, 2.134], [9.793, 9.335, 10.545], [5.74, 4.933, 0.305], [0.467, 1.995, 3.283], [4.919, 8.253, 0.736], [3.173, 4.082, 8.864], [9.511, 1.574, 9.863], [7.476, 8.845, 5.309], [2.998, 6.288, 0.383], [1.914, 2.624, 6.401], [2.432, 7.552, 3.297], [0.217, 6.316, 10.295], [5.067, 4.776, 5.348], [8.631, 3.655, 7.16], [10.679, 4.667, 4.736], [8.907, 10.14, 7.955], [4.542, 9.411, 3.957], [3.22, 3.522, 0.766], [0.22, 4.05, 1.253], [2.739, 4.682, 3.432], [2.467, 6.776, 8.656], [2.271, 8.862, 0.413], [8.487, 4.353, 10.226], [6.474, 0.64, 4.665], [10.161, 7.139, 2.205], [5.848, 4.266, 8.21]], "W": [[3.848, 7.633, 10.212], [1.135, 7.477, 7.656], [7.364, 1.742, 3.34], [0.041, 0.328, 3.829]], "Zn": [[7.236, 3.646, 0.915], [2.038, 2.542, 8.424], [9.448, 3.35, 8.883], [6.404, 9.367, 3.744], [0.855, 4.178, 3.138], [8.941, 4.502, 5.441], [6.782, 7.279, 6.246], [6.524, 6.778, 1.454], [4.837, 0.948, 7.701], [3.95, 5.027, 1.772], [2.804, 1.924, 1.863], [1.789, 0.603, 6.596], [7.742, 0.999, 9.241], [3.87, 8.79, 6.981], [1.11, 8.353, 4.337], [10.432, 10.765, 9.015]]}}, "run_times": ["r²SCAN response to a field in our DFT code, 4 runs (96 to 103 atoms): 27 to 35 s each on one H100."]}